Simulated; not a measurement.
{"material": "I4/mmm ZrAl₃(001) on Pm-3m FeNi₃(100)", "family": "joints between two conductors", "design": {"substrate": "FeNi3", "film": "ZrAl3", "fit": 1}, "method": "One abrupt interface between two stoichiometric slabs in vacuum, at 0 K, with the film strained to the substrate. Indices are on the axes of each space group's standard setting. Each crystal was relaxed beforehand in r²SCAN+rVV10 in VASP. The learned potential PET-MAD ranked its faces and endings, and with D3 chose the arrangement, and but for magnetic metals and some other magnets set the film's thinning and inner displacements and each slab's far face, which DFT holds as they are. r²SCAN+rVV10 in our DFT code (PAW, 480 eV, dipole correction) relaxed up to 6 Å on each side of the interface, and the same atoms of each slab alone, for up to three pairs of endings. The values are those of the pair with the highest work of separation less the cost of its two cuts, which is the potential's less what the bare slabs gain in DFT.", "check_against_measurements": {"summary": "The works were compared with published values for 30 pairs. The 6 pairs of solid elements, whose values rest on estimated surface energies, were 0.27 J/m² off (root mean square), but the 24 of a metal on a carbide, nitride or boride, mostly measured as liquid drops and then raised by 28% (the median by which the solid metals' calculated surface energies exceed their liquids' measured surface tensions), were 1.3 J/m² too high on average, and their differences hardly beat predicting none (1.15 against 1.26 J/m²). The work functions of 41 faces, nearly all of elements, were 0.31 eV off, and 0.11 eV too low on average. Works between other compounds, and the distance, are unchecked. About a fifth of the library was added after this comparison: most of its magnets, ordered alloys and semimetals, every crystal of over 24 atoms, and those with Pr, Nd or a noble gas.", "properties": {"work of separation": {"bar": "missed, with an error in a change of 1.18 J/m², against a bar of 0.45 and 1.44 for predicting no change", "least_change_taken_as_resolved": "1.45 J/m²"}, "contact potential": {"bar": "missed, with an error in a change of 0.41 eV, against a bar of 0.30 and 0.82 for predicting no change", "least_change_taken_as_resolved": "0.45 eV"}}}, "warnings": ["Nothing tests how far the two crystals would react in time, or whether this interface could be grown. Other faces, endings or oxygen contents can give very different values."], "substrate": {"formula": "FeNi3", "space_group": "Pm-3m", "lattice_lengths_A": [3.505, 3.505, 3.505], "face": "(100)", "cells_in_the_ending": 1, "outer_planes_before_relaxing": "Ni₂, FeNi at 1.8 Å", "on_the_relaxed_bare_face": "each element's outermost atom lies at a depth of 0.0 Å for Ni and 1.6 Å for Fe", "bare_work_function_eV": 4.82}, "film": {"formula": "ZrAl3", "space_group": "I4/mmm", "lattice_lengths_A": [3.994, 3.994, 17.179], "face": "(001)", "cells_in_the_ending": 1, "outer_planes_before_relaxing": "Al₂, ZrAl at 2.2 Å", "on_the_relaxed_bare_face": "each element's outermost atom lies at a depth of 0.0 Å for Al and 2.2 Å for Zr", "note": "The lattice lengths are the unstrained crystal's, and the bare levels the strained film's.", "bare_work_function_eV": 4.2}, "fit": "4 cells of ZrAl₃(001) on 5 of FeNi₃(100), with [100] along [012], in 61.4 Å² and 144 atoms; the film is strained by −1.9% and −1.9% in the plane and +1.2% along its normal", "values": {"work_of_separation_J_per_m2": 4.71, "shortest_distance_across_A": 2.33, "contact_potential_eV": -0.62}, "standard_errors": {"work_of_separation_J_per_m2": 0.35, "contact_potential_eV": 0.02, "shortest_distance_across_A": 0.03}, "definitions": {"work_of_separation_J_per_m2": "The energy to part the interface into two relaxed slabs, with the film still strained.", "shortest_distance_across_A": "The shortest distance between an atom of the substrate and one of the film.", "contact_potential_eV": "The film's work function less the substrate's, on the bare faces that join.", "standard_errors": "Rough allowances for tied endings, a field in a slab, charge in r²SCAN's bands or a semimetal's gap on the k-mesh. They aren't statistical, and leave out the method's own error."}, "search": ["the learned potential PET-MAD, with D3's dispersion, relaxed 32 placings of 4 pairs of endings, and has a work of separation of 4.87 J/m² for this one", "FeNi₃ ends, before relaxing and in one cell of its face, in Ni₂, FeNi at 1.8 Å", "ZrAl₃ ends, before relaxing and in one cell of its face, in Al₂, ZrAl at 2.2 Å", "the potential has no spin, and was given Cr in place of Fe", "in the search, ferromagnetic FeNi₃ kept its bulk's structure throughout"], "other_endings": ["in the same DFT with FeNi₃ ending in FeNi, Ni₂ at 1.8 Å, which ranks 0.73 J/m² behind: contact potential −0.67 eV and work of separation 4.01 J/m², with a bare work function of 4.87 eV for FeNi₃ and Al–Ni nearest across (its joined cell's furthest atom, of Al, moved 0.52 Å)", "in the same DFT with FeNi₃ ending in FeNi, Ni₂ at 1.8 Å and ZrAl₃ ending in ZrAl, Al₂ at 2.2 Å, which ranks 1.12 J/m² behind: contact potential −0.63 eV and work of separation 3.61 J/m², with a bare work function of 4.87 eV for FeNi₃, a bare work function of 4.25 eV for ZrAl₃ and Al–Ni nearest across (its joined cell's furthest atom, of Al, moved 0.47 Å)", "another pair of endings ties with the first, in this ranking or in the potential's alone, so its values could have come first"], "bonding": "shortest distance across 2.33 Å (Al–Ni, the film's atom first); contacts within 1.17 times their covalent radii and 0.7 Å of both atoms' shortest: Al–Ni 52.1 per nm² at 2.33–2.83 Å", "structure": {"cell_A": [[3.505, 7.009, 0.0], [-7.009, 3.505, 0.0], [0.0, 0.0, 43.2]], "symbols": "Fe Ni Ni Ni Fe Ni Ni Ni Fe Ni Ni Ni Fe Ni Ni Ni Fe Ni Ni Ni Fe Ni Ni Ni Fe Ni Ni Ni Fe Ni Ni Ni Fe Ni Ni Ni Fe Ni Ni Ni Fe Ni Ni Ni Fe Ni Ni Ni Fe Ni Ni Ni Fe Ni Ni Ni Fe Ni Ni Ni Fe Ni Ni Ni Fe Ni Ni Ni Fe Ni Ni Ni Fe Ni Ni Ni Fe Ni Ni Ni Al Zr Al Al Zr Al Al Al Al Zr Al Al Zr Al Al Al Al Zr Al Al Zr Al Al Al Al Zr Al Al Zr Al Al Al Al Zr Al Al Zr Al Al Al Al Zr Al Al Zr Al Al Al Al Zr Al Al Zr Al Al Al Al Zr Al Al Zr Al Al Al", "substrate_atoms": 80, "positions_from_the_learned_potential_A": [[-3.5, 3.5, 7.02], [-1.75, 5.26, 7.02], [-3.5, 5.26, 8.78], [-1.75, 3.5, 8.78], [-3.5, 3.5, 10.53], [-1.75, 5.26, 10.53], [-3.5, 5.26, 12.28], [-1.75, 3.5, 12.28], [-3.5, 3.5, 14.03], [-1.75, 5.26, 14.03], [-3.5, 5.26, 15.79], [-1.75, 3.5, 15.79], [-3.5, 3.5, 17.54], [-1.75, 5.26, 17.54], [-3.5, 5.26, 19.29], [-1.75, 3.5, 19.29], [-3.5, 7.01, 7.02], [-1.75, 8.76, 7.02], [-3.5, 8.76, 8.78], [-1.75, 7.01, 8.78], [-3.5, 7.01, 10.53], [-1.75, 8.76, 10.53], [-3.5, 8.76, 12.28], [-1.75, 7.01, 12.28], [-3.5, 7.01, 14.03], [-1.75, 8.76, 14.03], [-3.5, 8.76, 15.79], [-1.75, 7.01, 15.79], [-3.5, 7.01, 17.54], [-1.75, 8.76, 17.54], [-3.5, 8.76, 19.29], [-1.75, 7.01, 19.29], [0.0, 0.0, 7.02], [-5.26, 5.26, 7.02], [-0.0, 1.75, 8.78], [-5.26, 3.5, 8.78], [0.0, 0.0, 10.53], [-5.26, 5.26, 10.53], [-0.0, 1.75, 12.28], [-5.26, 3.5, 12.28], [0.0, 0.0, 14.03], [-5.26, 5.26, 14.03], [-0.0, 1.75, 15.79], [-5.26, 3.5, 15.79], [0.0, 0.0, 17.54], [-5.26, 5.26, 17.54], [-0.0, 1.75, 19.29], [-5.26, 3.5, 19.29], [-0.0, 3.5, 7.02], [1.75, 5.26, 7.02], [0.0, 5.26, 8.78], [1.75, 3.5, 8.78], [-0.0, 3.5, 10.53], [1.75, 5.26, 10.53], [0.0, 5.26, 12.28], [1.75, 3.5, 12.28], [-0.0, 3.5, 14.03], [1.75, 5.26, 14.03], [0.0, 5.26, 15.79], [1.75, 3.5, 15.79], [-0.0, 3.5, 17.54], [1.75, 5.26, 17.54], [0.0, 5.26, 19.29], [1.75, 3.5, 19.29], [-0.0, 7.01, 7.02], [-1.75, 1.75, 7.02], [0.0, 8.76, 8.78], [1.75, 7.01, 8.78], [-0.0, 7.01, 10.53], [-1.75, 1.75, 10.53], [0.0, 8.76, 12.28], [1.75, 7.01, 12.28], [-0.0, 7.01, 14.03], [-1.75, 1.75, 14.03], [0.0, 8.76, 15.79], [1.75, 7.01, 15.79], [-0.0, 7.01, 17.54], [-1.75, 1.75, 17.54], [0.0, 8.76, 19.29], [1.75, 7.01, 19.29], [-3.51, 7.01, 36.18], [-0.88, 7.88, 36.03], [-2.63, 8.76, 34.06], [-1.75, 6.13, 34.06], [-0.87, 7.88, 32.02], [-3.5, 7.0, 31.86], [-2.63, 8.76, 29.75], [-1.75, 6.13, 29.75], [0.88, 2.63, 27.57], [-3.5, 7.01, 27.48], [-1.77, 6.16, 25.4], [-2.65, 8.75, 25.4], [-3.51, 7.01, 23.17], [-0.88, 7.89, 23.45], [-1.86, 5.5, 21.03], [-2.01, 8.66, 21.03], [-5.26, 3.5, 36.18], [-2.63, 4.38, 36.03], [-4.38, 5.26, 34.06], [-3.5, 2.63, 34.06], [-2.63, 4.38, 32.02], [-5.26, 3.5, 31.86], [-4.38, 5.25, 29.75], [-3.5, 2.63, 29.75], [2.63, 6.13, 27.57], [-5.26, 3.5, 27.48], [-3.52, 2.62, 25.43], [-4.36, 5.27, 25.4], [-5.26, 3.5, 23.32], [-2.63, 4.39, 23.45], [-3.28, 3.15, 21.12], [-5.01, 5.36, 21.03], [-0.0, 5.26, 36.18], [2.63, 6.13, 36.03], [0.88, 7.01, 34.06], [1.75, 4.38, 34.06], [2.63, 6.13, 32.02], [0.0, 5.25, 31.86], [0.88, 7.01, 29.75], [1.75, 4.38, 29.75], [-2.63, 4.38, 27.57], [0.0, 5.25, 27.48], [1.76, 4.36, 25.4], [0.88, 6.99, 25.43], [-0.0, 5.26, 23.32], [2.62, 6.13, 23.45], [1.86, 5.01, 21.03], [0.34, 7.23, 21.11], [-1.76, 1.75, 36.18], [0.87, 2.62, 36.03], [-0.87, 3.5, 34.06], [0.0, 0.87, 34.06], [0.88, 2.62, 32.02], [-1.75, 1.75, 31.86], [-0.87, 3.5, 29.75], [0.0, 0.88, 29.75], [-0.88, 7.88, 27.57], [-1.75, 1.75, 27.48], [0.01, 0.88, 25.43], [-0.88, 3.52, 25.43], [-1.75, 1.75, 23.38], [0.88, 2.63, 23.45], [-0.22, 0.35, 21.12], [-0.34, 3.29, 21.11]], "relaxed_positions_A": [[-3.5, 3.5, 7.02], [-1.75, 5.26, 7.02], [-3.5, 5.26, 8.78], [-1.75, 3.5, 8.78], [-3.5, 3.5, 10.53], [-1.75, 5.26, 10.53], [-3.5, 5.26, 12.28], [-1.75, 3.5, 12.28], [-3.5, 3.5, 14.03], [-1.75, 5.26, 14.03], [-3.5, 5.25, 15.79], [-1.76, 3.51, 15.79], [-3.54, 3.49, 17.54], [-1.72, 5.27, 17.53], [-3.47, 5.24, 19.23], [-1.8, 3.53, 19.24], [-3.5, 7.01, 7.02], [-1.75, 8.76, 7.02], [-3.5, 8.76, 8.78], [-1.75, 7.01, 8.78], [-3.5, 7.01, 10.53], [-1.75, 8.76, 10.53], [-3.5, 8.76, 12.28], [-1.75, 7.01, 12.28], [-3.5, 7.01, 14.03], [-1.75, 8.76, 14.03], [-3.51, 8.76, 15.79], [-1.75, 7.02, 15.79], [-3.51, 7.01, 17.54], [-1.77, 8.79, 17.53], [-3.54, 8.78, 19.23], [-1.74, 7.04, 19.23], [0.0, 0.0, 7.02], [-5.26, 5.26, 7.02], [0.0, 1.75, 8.78], [-5.26, 3.5, 8.78], [0.0, 0.0, 10.53], [-5.26, 5.26, 10.53], [0.0, 1.75, 12.28], [-5.26, 3.5, 12.28], [0.0, 0.0, 14.03], [-5.26, 5.26, 14.03], [0.0, 1.76, 15.79], [-5.26, 3.5, 15.77], [0.03, 0.02, 17.54], [-5.24, 5.23, 17.53], [0.02, 1.79, 19.24], [-5.26, 3.5, 19.54], [0.0, 3.5, 7.02], [1.75, 5.26, 7.02], [0.0, 5.26, 8.78], [1.75, 3.5, 8.78], [0.0, 3.5, 10.53], [1.75, 5.26, 10.53], [0.0, 5.26, 12.28], [1.75, 3.5, 12.28], [0.0, 3.5, 14.03], [1.75, 5.26, 14.03], [-0.0, 5.26, 15.77], [1.75, 3.5, 15.79], [-0.02, 3.53, 17.54], [1.72, 5.24, 17.53], [-0.0, 5.26, 19.54], [1.73, 3.47, 19.23], [0.0, 7.01, 7.02], [-1.75, 1.75, 7.02], [0.0, 8.76, 8.78], [1.75, 7.01, 8.78], [0.0, 7.01, 10.53], [-1.75, 1.75, 10.53], [0.0, 8.76, 12.28], [1.75, 7.01, 12.28], [0.0, 7.01, 14.03], [-1.75, 1.75, 14.03], [-0.0, 8.75, 15.79], [1.76, 7.01, 15.79], [0.01, 6.98, 17.54], [-1.75, 1.75, 17.53], [-0.02, 8.72, 19.24], [1.79, 6.99, 19.24], [-3.51, 7.01, 36.19], [-0.89, 7.88, 36.05], [-2.63, 8.76, 34.07], [-1.76, 6.13, 34.07], [-0.88, 7.88, 32.03], [-3.51, 7.01, 31.88], [-2.63, 8.76, 29.76], [-1.76, 6.13, 29.76], [0.87, 2.63, 27.58], [-3.51, 7.01, 27.5], [-1.76, 6.15, 25.43], [-2.65, 8.76, 25.43], [-3.51, 7.01, 23.26], [-0.88, 7.89, 23.4], [-1.93, 5.61, 21.06], [-2.11, 8.59, 21.06], [-5.27, 3.5, 36.19], [-2.64, 4.38, 36.05], [-4.39, 5.26, 34.07], [-3.51, 2.63, 34.07], [-2.63, 4.38, 32.03], [-5.26, 3.5, 31.88], [-4.38, 5.26, 29.76], [-3.51, 2.63, 29.76], [2.62, 6.13, 27.58], [-5.26, 3.5, 27.5], [-3.52, 2.61, 25.43], [-4.37, 5.25, 25.43], [-5.26, 3.5, 23.31], [-2.63, 4.38, 23.4], [-3.3, 3.11, 21.09], [-4.9, 5.43, 21.06], [-0.01, 5.26, 36.19], [2.62, 6.13, 36.05], [0.87, 7.01, 34.07], [1.75, 4.38, 34.07], [2.62, 6.13, 32.03], [-0.01, 5.25, 31.88], [0.87, 7.01, 29.76], [1.75, 4.38, 29.76], [-2.63, 4.38, 27.58], [-0.0, 5.26, 27.5], [1.74, 4.36, 25.43], [0.88, 7.0, 25.43], [-0.0, 5.26, 23.31], [2.62, 6.13, 23.4], [1.92, 4.9, 21.06], [0.39, 7.22, 21.09], [-1.76, 1.75, 36.19], [0.87, 2.63, 36.05], [-0.88, 3.51, 34.07], [-0.01, 0.87, 34.07], [0.87, 2.62, 32.03], [-1.76, 1.75, 31.88], [-0.88, 3.5, 29.76], [-0.0, 0.88, 29.76], [-0.88, 7.88, 27.58], [-1.76, 1.75, 27.5], [0.0, 0.89, 25.43], [-0.89, 3.51, 25.43], [-1.76, 1.75, 23.31], [0.87, 2.62, 23.4], [-0.21, 0.39, 21.09], [-0.4, 3.29, 21.09]], "largest_force_eV_per_A": 0.054}, "run_times": ["structure search with the learned potential PET-MAD and D3 (144 atoms): 150 s on 16 vCPUs (AMD EPYC).", "r²SCAN+rVV10 relaxation of a slab in our DFT code, 7 runs (64 to 144 atoms): 30 to 1,041 s each on 16 vCPUs (AMD EPYC, Intel Xeon).", "r²SCAN+rVV10 single point of a slab in our DFT code, 3 runs (144 atoms): 368 to 655 s each on 60 vCPUs (AMD EPYC, Intel Xeon).", "r²SCAN+rVV10 single point of a slab in our DFT code, 4 runs (64 to 80 atoms): 29 to 334 s each on 16 vCPUs (AMD EPYC)."]}